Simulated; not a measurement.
{"formula": "HfZr5N5", "space_group": "C2/m", "property": "Bader charges", "method": {"name": "r²SCAN, with Bader's analysis of the density", "program": "our DFT code", "known_error": "In our tests on over 100 crystals, our DFT code's and VASP's mean charges of an element differed by 0.01 e in the median, and by about 0.3 e at most, in perchlorates, where our DFT code's match a calculation with all the electrons."}, "notes": ["Sites are numbered by element in the order of the structure's list, and are given only where an element's atoms differ by 0.05 e or more.", "A Bader charge is not an oxidation state: in a salt it's usually smaller, and in an alloy it also counts how the atoms share the space.", "Our own script averages the atoms' charges, and gives any maximum of the density on a bond between two like atoms of a non-metal or metalloid to those atoms.", "Electrons between the atoms, as in an electride, count as an atom's unless the density has a maximum there.", "The values leave out spin–orbit coupling."], "values": {"mean_charges_e": {"Hf": 2.17, "Zr": 1.55, "N": -1.99}, "charges_of_unlike_sites_e": {"Zr1": 1.15, "Zr2": 1.66, "Zr3": 1.65}, "mean_basin_volumes_Å3": {"Hf": 10.9, "Zr": 14.1, "N": 12.5}}, "structure": {"cell": {"a": 10.254, "b": 4.591, "c": 6.453, "beta": 108.64}, "sites": [["Hf", "2a", 0, 0, 0], ["Zr", "2c", 0, 0, 0.5], ["Zr", "4i", 0.3255, 0, 0.6671], ["Zr", "4i", 0.3298, 0, 0.1626], ["N", "2b", 0, 0.5, 0], ["N", "4i", 0.1621, 0, 0.3258], ["N", "4i", 0.164, 0, 0.8383]], "relaxed_in": "r²SCAN", "starting_structure": "a calculated one from the Alexandria database"}, "ground_state": {"method": "r²SCAN", "program": "our DFT code", "energy_above_hull_meV_per_atom": 15, "magnetic_order": "none"}, "run_times": {"this_property": ["Our DFT code, r²SCAN single point with Bader charges (11 atoms, 600 k-points): 11 s on 16 vCPUs (AMD EPYC)."]}}